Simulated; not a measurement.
{"formula": "Sr5Nb4O15", "space_group": "P-3m1", "property": "large polarons", "method": {"name": "r²SCAN, by Fröhlich's model and Feynman's solution of it, from the band masses, the Born charges and the vibrations at Γ", "program": "dft", "known_error": "In our tests on six simple semiconductors and halides, the electrons' coupling lay within 20% of the value that follows from measurements in five (listed by Devreese, arXiv:cond-mat/0004497) and was half of it in CuCl (whose measured phonon we took from memory), and holes, edges of d or f bands and compounds of Pb, Bi or Po weren't tested."}, "notes": ["The remaining notes are on the crystal's structure and ground state.", "In a wide-gap oxide of Ti, V, Nb, Ta, Mo or W, the gap in r²SCAN is typically 0 to 15% below the measured edge of absorption, by our tests."], "caution": "The crystal's structure or ground state is in some doubt; see the notes after the results.", "values": {"electron_frohlich_coupling": null, "electron_polaron_binding_meV": null, "electron_polaron_mass_m_e": null, "hole_frohlich_coupling": null, "hole_polaron_binding_meV": null, "hole_polaron_mass_m_e": null, "mean_longitudinal_polar_phonon_meV": null}, "structure": {"cell": {"a": 5.666, "c": 11.502}, "sites": [["Sr", "1a", 0, 0, 0], ["Sr", "2d", "1/3", "2/3", 0.2183], ["Sr", "2d", "1/3", "2/3", 0.5629], ["Nb", "2c", 0, 0, 0.321], ["Nb", "2d", "1/3", "2/3", 0.894], ["O", "3e", 0.5, 0, 0], ["O", "6i", 0.1656, 0.8344, 0.8062], ["O", "6i", 0.169, 0.831, 0.3917]], "relaxed_in": "r²SCAN", "starting_structure": "a guess, made by putting other elements into another crystal's structure, and relaxing or resizing it with learned potentials"}, "ground_state": {"method": "r²SCAN", "program": "dft", "energy_above_hull_meV_per_atom": 15, "magnetic_order": "none"}, "notes_on_the_results": {"notes": ["A vibration at Γ is imaginary, at 118i cm⁻¹, so the crystal would distort. That vibration's kinetic energy is 100% O. The model can't be solved with that vibration. ε∞, which doesn't depend on the vibrations, is 4.50.", "The remaining notes are on the crystal's structure and ground state.", "The crystal lies 15 meV per atom above another structure of this formula, a measured one (COD 8101224) in space group P-3c1."]}, "run_times": {"this_property": ["r²SCAN DFPT Γ-point phonons, permittivity and Born charges with their ground state (24 atoms, 36 k-points, further k-points of its own for the field's response): 64 s on 16 vCPUs (AMD EPYC).", "r²SCAN single point with band energies, 2 runs (24 atoms, 36 k-points, bands at 56 k-points): 10 to 12 s each on 16 vCPUs (AMD EPYC).", "Together these used 23 vCPU-minutes."]}}